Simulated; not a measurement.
{"formula": "Ca2Co2GaC", "space_group": "Immm", "property": "Bader charges", "method": {"name": "r²SCAN, with Bader's analysis of the density", "program": "our DFT code", "known_error": "In our tests on over 100 crystals, our DFT code's and VASP's mean charges of an element differed by 0.01 e in the median, and by about 0.3 e at most, in perchlorates, where our DFT code's match a calculation with all the electrons."}, "notes": ["A Bader charge is not an oxidation state: in a salt it's usually smaller, and in an alloy it also counts how the atoms share the space.", "Our own script averages the atoms' charges, and gives any maximum of the density on a bond between two like atoms of a non-metal or metalloid to those atoms.", "Electrons between the atoms, as in an electride, count as an atom's unless the density has a maximum there.", "The remaining notes are on the crystal's structure and ground state.", "r²SCAN puts the magnetic metals Cr, Fe and Co too low in energy beside many of their compounds, so one that has been made can seem unstable, most of all where that element is among its competing phases.", "r²SCAN can give a metal moments that are too large, or that the real one lacks, and can choose the wrong order."], "structure": {"cell": {"a": 4.027, "b": 6.035, "c": 8.794}, "sites": [["Ca", "4i", 0, 0, 0.3125], ["Co", "4g", 0, 0.2072, 0], ["Ga", "2b", 0, 0.5, 0.5], ["C", "2d", 0.5, 0, 0.5]], "relaxed_in": "r²SCAN", "starting_structure": "a calculated one, made by putting other elements into a structure from the Materials Project or the Crystallography Open Database and relaxing it with the learned potential PET-OMat"}, "values": {"mean_charges_e": {"Ca": 1.39, "Co": -0.45, "Ga": -0.44, "C": -1.45}, "mean_basin_volumes_Å3": {"Ca": 14.3, "Co": 19.3, "Ga": 23.4, "C": 16.2}}, "ground_state": {"method": "r²SCAN", "program": "our DFT code", "energy_above_hull_meV_per_atom": 60, "magnetic_order": "antiferromagnetic"}, "run_times": {"this_property": ["Our DFT code, r²SCAN single point with Bader charges (12 atoms, 384 k-points, spin-polarised): 48 s on 16 vCPUs (AMD EPYC)."]}}